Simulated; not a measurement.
{"formula": "V2Ni2Pd", "space_group": "P4/mbm", "property": "orbital make-up of the electronic states", "method": {"name": "r²SCAN, with Löwdin's projections of the states", "program": "our DFT code", "known_error": "In our tests on 61 crystals, our DFT code and VASP agreed within 0.05 eV on a centre and 1 point on a share nine times in ten, but another choice of orbitals often changes a share by 10 to 60% of itself, and typically moves a centre by 0.1 eV, or by 0.3 for an early metal's d and 0.7 for a metal's p."}, "notes": ["Our DFT code projects the states on free atoms' orbitals, made orthogonal by Löwdin's method, and our own script averages over energy, so counts and shares are approximate.", "A shell's centre is the mean energy of the middle 80% of its filled states, over all its element's atoms, and its marks are the means around their 10% and 90% points. Its count includes its share of the bonds, so a formally empty shell has one too.", "Energies are from the Fermi level, and states are counted down to −12 eV, or −17 for V 3d. A shell may have gaps between its marks, so its centre is a mean and needn't be a level. Weight in a distant band can pull a mark far out, and the centre too.", "Densities of states are of both spins, and are converged to about 5%, except beside narrow peaks and in dips. Those at the Fermi level are averaged over about 0.1 eV, so beside a steep edge they take in its tail.", "The rest of the states lies in shells that aren't named, such as most elements' outer s, or in no orbital, as between the atoms. Most metals' empty p shells aren't projected on, so their neighbours' counts and shares take in part of that weight.", "The remaining notes are on the crystal's structure and ground state.", "A non-collinear magnetic order, of which none was calculated, may be lower.", "r²SCAN can give a metal moments that are too large, or that the real one lacks, and can choose the wrong order."], "caution": "The crystal's structure or ground state is in some doubt; see the notes after the results.", "structure": {"cell": {"a": 6.816, "c": 2.702}, "sites": [["V", "4g", 0.1708, 0.6708, 0], ["Ni", "4h", 0.3742, 0.8742, 0.5], ["Pd", "2b", 0, 0, 0.5]], "relaxed_in": "r²SCAN", "starting_structure": "a calculated one from the Alexandria database"}, "values": {"filled_shells": {"V 3d": {"electrons_per_atom": 3.9, "centre_eV": -2.23, "lower_mark_eV": -4.7, "upper_mark_eV": -0.4}, "Ni 3d": {"electrons_per_atom": 8.8, "centre_eV": -2.73, "lower_mark_eV": -4.3, "upper_mark_eV": -1.3}, "Pd 4d": {"electrons_per_atom": 9.2, "centre_eV": -3.51, "lower_mark_eV": -5.0, "upper_mark_eV": -1.6}}, "states_at_the_fermi_level_per_eV_per_atom": 0.46, "mean_states_per_eV_per_atom_in_ranges_from_the_fermi_level": {"−1.5 to 0 eV": 0.9, "−0.3 to 0 eV": 0.55, "0 to 0.3 eV": 0.78, "0 to 1.5 eV": 1.19}, "shares_at_the_fermi_level_percent": {"V 3d": 58, "Ni 3d": 24, "Pd 4d": 10, "the rest": 9}, "states_at_the_fermi_level_per_eV_per_atom_of_its_element": {"V 3d": 0.66, "Ni 3d": 0.27, "Pd 4d": 0.22}}, "ground_state": {"method": "r²SCAN", "program": "our DFT code", "energy_above_hull_meV_per_atom": 83, "magnetic_order": "antiferromagnetic", "kind_of_order_is_decided_in_this_method": false}, "notes_on_the_results": {"notes": ["Within 1.5 eV of the Fermi level the density of states, per eV and atom and averaged over about 0.1 eV, is highest (1.58) at +1.15 eV. Within 1.5 eV of the Fermi level it is lowest (0.45) at −0.05 eV.", "The remaining notes are on the crystal's structure and ground state.", "The magnetic order is undecided, since the lowest states are too close to rank with confidence.", "In its magnetic order, a distortion shifts atoms by up to 0.02 Å, which is averaged out in the structure that is given."]}, "run_times": {"this_property": ["Our DFT code, r²SCAN single point with density of states (40 atoms, 100 k-points, 600-point k-mesh for the density of states, spin-polarised): 3.0 min on 16 vCPUs (AMD EPYC)."]}}